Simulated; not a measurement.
{"formula": "CsTlF2", "space_group": "C2/m", "property": "spin–orbit splittings at the band edges", "method": {"name": "r²SCAN with spin–orbit coupling", "program": "dft", "known_error": "In our tests on 11 semiconductors with no atom heavier than tellurium, r²SCAN's split-off energies were typically 5% under the measured ones (in Carrier and Wei, arXiv:cond-mat/0403409), while its gaps are usually too narrow, and its spin splittings have had only one test against measurement (Sakano et al., arXiv:1205.3005)."}, "notes": ["The bands, and so the gap, were made self-consistent with spin–orbit coupling, with no atom moved.", "The crystal has an inversion, which with time reversal keeps every level twofold, so no band's spins are split.", "Coordinates of k are in the reciprocal axes of the conventional cell.", "The remaining notes are on the crystal's structure and ground state.", "Without spin–orbit coupling, the gap in r²SCAN of a halide of Tl or Pb is typically about 10% too narrow.", "With spin–orbit coupling a gap in r²SCAN is usually too narrow, so it needn't be nearer the real one than the gap without."], "structure": {"cell": {"a": 13.175, "b": 5.541, "c": 6.197, "beta": 117.73}, "sites": [["Cs", "4i", 0.1154, 0, 0.3654], ["Tl", "4i", 0.3647, 0, 0.0975], ["F", "4i", 0.1512, 0, 0.8936], ["F", "4i", 0.3549, 0, 0.4654]], "relaxed_in": "r²SCAN", "starting_structure": "a calculated one from the Alexandria database"}, "values": {"r²SCAN_gap_without_the_coupling_eV": 4.13, "r²SCAN_gap_with_the_coupling_eV": 3.95, "valence_top_at": "near k = (0, 0.44, 0.5)", "conduction_bottom_at": "near k = (0, 0.46, 0)", "valence_spin_splitting_meV": 0, "valence_spin_splitting_coefficient_α_eV_Å": 0, "conduction_spin_splitting_meV": 0, "conduction_spin_splitting_coefficient_α_eV_Å": 0}, "ground_state": {"method": "r²SCAN", "program": "dft", "energy_above_hull_meV_per_atom": 11, "magnetic_order": "none"}, "notes_on_the_results": {"notes": ["Without the coupling, neither edge is a threefold level that lies clear of the other bands, so no split-off energy is given."]}, "run_times": {"this_property": ["r²SCAN+SOC single point with band energies (8 atoms, 48 k-points, with a search for the band edges over many further k-points): 11 s on 16 vCPUs (AMD EPYC)."]}}